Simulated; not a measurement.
{"formula": "Nb5VPt2", "space_group": "P-4m2", "property": "magnetic moments under pressure", "method": {"name": "r²SCAN, from cells of slightly less and more volume with the shape and atoms relaxed, at 0 K", "program": "dft", "known_error": "In our tests of r²SCAN on three strongly magnetic metals, the net moment's fall with pressure was within 12% of the measured one in two of them, but three times too small in YFe₂, and in 29 crystals whose d ln m/d ln V was 1 or more, another meta-GGA found no magnetic order in half, and typically differed by a factor of two in the rest."}, "notes": ["The values leave out spin–orbit coupling.", "The remaining notes are on the crystal's structure and ground state.", "r²SCAN can give a metal moments that are too large, or that the real one lacks, and can choose the wrong order."], "caution": "The crystal's structure or ground state is in some doubt; see the notes after the results.", "structure": {"cell": {"a": 5.132, "c": 5.105}, "sites": [["Nb", "1a", 0, 0, 0], ["Nb", "4k", 0.2497, 0.5, 0.2538], ["V", "1d", 0, 0, 0.5], ["Pt", "2g", 0, 0.5, 0.7476]], "relaxed_in": "r²SCAN", "starting_structure": "a calculated one from the Open Quantum Materials Database"}, "values": {"log_moment_slope_with_log_volume": 2.92, "hydrostatic_bulk_modulus_GPa": 210}, "ground_state": {"method": "r²SCAN", "program": "dft", "energy_above_hull_meV_per_atom": 15, "magnetic_order": "antiferromagnetic", "kind_of_order_is_decided_in_this_method": false}, "notes_on_the_results": {"notes": ["With 2% less and more volume (steps of 0.02 in ln V), and the shape and atoms relaxed, in the same magnetic order, the pressure changes by +4.38 and −4.02 GPa, which is a bulk modulus of 210 GPa. Each 1% of volume changes a by 0.33% and c by 0.35%.", "The integral of the spin density's size, which is 0.30 μB per atom, changes by −5.91% when squeezed and by +5.77% when stretched, so d ln m/d ln V is 2.92.", "The remaining notes are on the crystal's structure and ground state.", "The magnetic order is undecided, since the lowest states are too close to rank with confidence."]}, "run_times": {"this_property": ["r²SCAN relaxation in a fixed cell, 5 runs (32 atoms, 196 k-points, spin-polarised): from 1.9 min (1 step) to 4.7 min (4 steps) on 16 vCPUs (AMD EPYC), summing to 16 min."]}}